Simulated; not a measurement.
{"formula": "Ca2MgSi2O7", "space_group": "P-42_1m", "property": "Seebeck coefficient against doping and temperature", "of": {"carriers": "electrons"}, "method": {"name": "Boltzmann equation at a constant relaxation time, on r²SCAN's bands with spin–orbit coupling", "program": "The DFT code and BoltzTraP2 26.3.1"}, "notes": ["BoltzTraP2 interpolated the bands from 84 k-points that symmetry leaves distinct, and misses further points near the edges by about 1 meV.", "Each mass is that of one parabolic band with as many electrons and the same conductivity or Seebeck coefficient.", "The values without an axis are for grains of all orientations side by side.", "While one sign of carrier conducts, the coefficient depends on how the relaxation time changes with energy, and not on its length. The second set of values has scattering in proportion to the density of states, which in doped crystals missed measurements by more, nearly always falling short, and sometimes had the wrong sign.", "The highest power factor is sought among the dopings of 10¹⁷ to 10²¹ per cm³ that give the coefficient the carriers' own sign, and leave the Fermi level within 0.5 eV of the gap.", "Doping only moves the Fermi level in the static crystal's bands, which is crude at 10²¹ per cm³. Phonon drag and polarons are left out, and whether the crystal can be so doped or so heated isn't calculated.", "The remaining notes are on the crystal's structure and ground state.", "The gap in r²SCAN is typically 20 to 30% too narrow, by our tests."], "caution": "Some of these results are doubtful; see the notes after them.", "values": {"net_doping_per_cm3": [1e+18, 1e+19, 1e+20, 1e+21], "seebeck_coefficient_microvolt_per_K": {"300 K": [-404, -213, -69, null], "600 K": [-494, -299, -125, null], "900 K": [-548, -351, -168, null]}, "seebeck_coefficient_with_scattering_by_density_of_states_microvolt_per_K": {"300 K": [-354, -170, -44, null], "600 K": [-445, -251, -87, null], "900 K": [-497, -301, -122, null]}, "seebeck_coefficient_by_axis_microvolt_per_K": {"a": {"300 K": [-404, -213, -69, null], "600 K": [-494, -299, -125, null], "900 K": [-548, -351, -167, null]}, "c": {"300 K": [-404, -213, -69, null], "600 K": [-495, -299, -125, null], "900 K": [-549, -352, -168, null]}}, "conductivity_over_relaxation_time_1e18_per_ohm_m_s": {"300 K": [0.055, 0.55, 5.3, null], "600 K": [0.054, 0.53, 5.2, null], "900 K": [0.052, 0.52, 5.0, null]}, "conductivity_over_relaxation_time_by_axis_1e18_per_ohm_m_s": {"a": {"300 K": [0.058, 0.57, 5.5, null], "600 K": [0.056, 0.56, 5.4, null], "900 K": [0.054, 0.54, 5.2, null]}, "c": {"300 K": [0.051, 0.51, 4.8, null], "600 K": [0.049, 0.49, 4.7, null], "900 K": [0.048, 0.47, 4.6, null]}}, "fermi_level_above_the_conduction_band_bottom_eV": {"300 K": [-0.06, 0.01, 0.15, null], "600 K": [-0.17, -0.04, 0.13, null], "900 K": [-0.3, -0.12, 0.11, null]}, "conductivity_mass_in_electron_masses": {"300 K": [0.51, 0.51, 0.54, null], "600 K": [0.53, 0.53, 0.55, null], "900 K": [0.54, 0.55, 0.56, null]}, "seebeck_mass_in_electron_masses": {"300 K": [0.5, 0.5, 0.51, null], "600 K": [0.5, 0.5, 0.51, null], "900 K": [0.51, 0.51, 0.52, null]}, "highest_power_factor_over_relaxation_time_1e10_W_per_m_K2_s": {"300 K": 2.9, "600 K": 8.0, "900 K": 14}, "doping_at_that_power_factor_per_cm3": {"300 K": 3e+19, "600 K": 9e+19, "900 K": 2e+20}, "seebeck_coefficient_at_that_power_factor_microvolt_per_K": {"300 K": -130, "600 K": -135, "900 K": -136}, "gap_of_these_bands_eV": 5.23}, "structure": {"cell": {"a": 7.821, "c": 4.984}, "sites": [["Ca", "4e", 0.1682, 0.6682, 0.4956], ["Mg", "2a", 0, 0, 0], ["Si", "4e", 0.3591, 0.8591, 0.0689], ["O", "2c", 0, 0.5, 0.8141], ["O", "4e", 0.3582, 0.8582, 0.7477], ["O", "8f", 0.0819, 0.1847, 0.7813]], "relaxed_in": "r²SCAN", "starting_structure": "a calculated one from the Materials Project"}, "ground_state": {"method": "r²SCAN", "program": "dft", "energy_above_hull_meV_per_atom": 21, "magnetic_order": "none"}, "notes_on_the_results": {"notes": ["The bands have a gap of 5.23 eV, against a gap of 5.23 eV without spin–orbit coupling.", "Within 0.3 eV of their bottom, the conduction bands have minima at Γ (one valley).", "A null Seebeck coefficient at one doping is where the Fermi level would lie over 0.5 eV beyond the gap, which wasn't calculated."], "on_the_method": {"known_error": "In our only tests with gaps over 1 eV in r²SCAN, on three oxides and TiCoSb, whose gaps reach 2.2 eV, it fell short of all 14 measured coefficients, typically by a third."}}, "run_times": {"this_property": ["r²SCAN+SOC single point with band energies, 3 runs (24 atoms, 45 k-points): from 39 s (bands at 24 k-points) to 1.7 min (bands at 83 k-points) on 16 vCPUs (AMD EPYC), summing to 3.0 min.", "BoltzTraP2, band interpolation and Boltzmann transport (24 atoms, 36 bands, 84 irreducible k-points): 7 s on 4 vCPUs (Intel Xeon).", "BoltzTraP2, band interpolation and search for valleys (24 atoms, 36 bands, 84 irreducible k-points): 2 s on 4 vCPUs (Intel Xeon).", "Together these used 49 vCPU-minutes."]}}